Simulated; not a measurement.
{"formula": "RbKGeS3", "space_group": "C2/m", "property": "refractive index and optical absorption", "method": {"name": "r²SCAN+rVV10 by independent particles, moved to HSE06's gap, without excitons, local fields, phonons or spin–orbit coupling", "program": "dft", "known_error": "In our tests on 54 crystals with direct gaps over 1.2 eV, it missed the refractive index measured below the gap by 3% on average, while Abbe numbers were about a quarter too high, and absorption near the edge was often only half the measured."}, "notes": ["The onsets share the error of HSE06's gap. In our tests on 150 semiconductors to which it gave 1 to 4 eV, HSE06 missed the measured gap by 0.3 eV on average, and was up to about 1 eV too narrow in ionic ones.", "Coordinates of k are in the reciprocal axes of the conventional cell.", "The remaining notes are on the crystal's structure and ground state.", "The gap in r²SCAN+rVV10 is typically 20 to 30% too narrow, by our tests."], "values": {"refractive_index_at_long_wavelengths": 1.96, "electronic_permittivity": 3.82, "refractive_index_at_589_nm": 2.02, "refractive_index_at_589_nm_by_polarisation": {"along b": 1.94, "at 9° from a": 2.05, "nearly perpendicular to the ab plane": 2.06}, "birefringence_at_long_wavelengths": 0.105, "birefringence_at_589_nm": 0.12, "abbe_number": 21, "onset_of_direct_absorption_at_1_per_μm_eV": 3.66, "onset_above_band_gap_eV": 0.37, "onset_of_direct_absorption_at_10_per_μm_eV": 4.41, "direct_absorption_at_589_nm_per_μm": 0, "efficiency_of_an_ideal_solar_cell_0.5_μm_thick_by_direct_absorption_percent": 0.6}, "structure": {"cell": {"a": 13.223, "b": 6.763, "c": 9.524, "beta": 126.29}, "sites": [["Rb", "4i", 0.1939, 0, 0.8168], ["K", "4i", 0.4177, 0, 0.6359], ["Ge", "4i", 0.124, 0, 0.1902], ["S", "4g", 0, 0.2485, 0], ["S", "4i", 0.1192, 0, 0.4123], ["S", "4i", 0.3048, 0, 0.2364]], "relaxed_in": "r²SCAN+rVV10", "starting_structure": "a calculated one from the Open Quantum Materials Database"}, "ground_state": {"method": "r²SCAN+rVV10", "program": "dft", "energy_above_hull_meV_per_atom": 0, "magnetic_order": "none"}, "notes_on_the_results": {"notes": ["Every transition is moved up by 0.77 eV, which makes the least direct gap 3.38 eV, as in HSE06. The band gap in HSE06 is 3.30 eV, and without phonons nothing is absorbed between the two.", "The transition across r²SCAN+rVV10's least direct gap, at the zone-boundary point k = (1, 0, −0.5), is forbidden or nearly so: its Kane energy 2|p|²/m is under 0.01 eV. The first transition at that point whose mean Kane energy is 1 eV or more lies 1.54 eV higher.", "Some polarisation reaches 1 per μm at 3.61 eV, and at 3.96 eV all of them do, a spread of 0.35 eV. The first polarisation lies along b and the last at 4° from a, 90° apart. In between, the strongest absorption falls back to 1.9 per μm, at 3.81 eV.", "Up to 10 eV, the mean ε₂, smoothed by 0.1 eV, has peaks of 3.4 at 5.4 eV, 7.4 at 7.5 eV and 6.1 at 8.6 eV.", "The remaining notes are on the crystal's structure and ground state.", "The crystal's relaxation began in space group P-1 with 12 atoms in the primitive cell, and ended within 0.03 Å of the higher symmetry of space group C2/m."]}, "run_times": {"this_property": ["HSE06 single point with band energies (12 atoms, 36 k-points, bands at 7 k-points): 12 s on 16 vCPUs (AMD EPYC).", "r²SCAN+rVV10 single point with independent-particle optics (12 atoms, 48 k-points, 111 bands, k·p interpolation between the k-points): 3.3 min on 4 vCPUs (Intel Xeon).", "r²SCAN+rVV10 single point with independent-particle optics (12 atoms, 48 k-points, 1 k-point for the optics, 27 empty bands): 16 s on 16 vCPUs (AMD EPYC).", "Together these used 21 vCPU-minutes."]}}